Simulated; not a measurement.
{"formula": "LaFe4Ge6", "space_group": "I-42m", "property": "relaxed structure and formation energy", "method": {"name": "r²SCAN", "program": "dft", "known_error": "On magnetic metals in our tests, it missed measured formation enthalpies by 0.08 eV per atom and volumes by 2% on average. Its competing phases and elements may have used any of our builds. Put on one zero, their energies agreed within 0.13 meV per atom in nine of ten, but about one magnetic run in fifty ended in another state."}, "notes": ["A learned potential took the relaxation's first steps, and DFT finished it. No distortion of lower symmetry was looked for, except any that an order of spins or orbitals brings, so the crystal may be unstable against one.", "The hull is built from a list of measured and predicted phases of these elements, in the same method. Most of those were relaxed by a learned potential and then loosely by DFT, which in a few left the potential's cell as it was.", "In our tests the cohesive energies of 22 transition metals missed by 0.4 eV per atom on average, and a compound carries its elements' errors in proportion.", "A label such as Ge1 counts that element's sites, in the structure's order.", "The formation energy is relative to double hcp La, ferromagnetic bcc Fe and diamond Ge.", "Our list of phases has no other structure of this formula, so none was compared.", "r²SCAN puts the magnetic metals Cr, Fe and Co too low in energy beside many of their compounds, so one that has been made can seem unstable, most of all where that element is among its competing phases. In our tests, the formation energies of CoSb, Co₂P, Zr₂Co, HfCo₂, FeGe, FeSi and Cr₃Si lay about 0.1 to 0.2 eV per atom above measured ones, but those of Pt's alloys with Cr or Fe (CrPt₃, FePt, FePt₃ and Fe₃Pt) lay about as far below.", "r²SCAN can give a metal moments that are too large, or that the real one lacks, and can choose the wrong order."], "caution": "Some of these results are doubtful; see the notes after them.", "structure": {"cell": {"a": 6.37, "c": 8.716}, "sites": [["La", "2a", 0, 0, 0], ["Fe", "8i", 0.1554, 0.1554, 0.4108], ["Ge", "4c", 0, 0.5, 0], ["Ge", "8i", 0.1898, 0.1898, 0.6982]], "relaxed_in": "r²SCAN", "before_relaxation": {"source": "a guess, made by putting other elements into a known structure and scaling its cell", "space_group": "I-42m", "cell": {"a": 6.441, "c": 8.657}, "sites": [["La", "2a", 0, 0, 0], ["Fe", "8i", 0.1701, 0.1701, 0.4118], ["Ge", "4c", 0, 0.5, 0], ["Ge", "8i", 0.1817, 0.1817, 0.6934]]}}, "values": {"formation_energy_eV_per_atom": -0.125, "energy_above_hull_meV_per_atom": 120, "cohesive_energy_eV_per_atom": 4.29, "band_gap_eV": 0.0, "states_at_fermi_level_per_eV_per_atom": 0.11, "unenhanced_sommerfeld_coefficient_mJ_per_K2_per_mol_of_atoms": 0.27, "density_g_per_cm3": 7.49, "volume_Å3_per_atom": 16.08, "magnetic_order": "antiferromagnetic", "kind_of_order_is_decided_in_this_method": true, "net_moment_μB_per_formula_unit": 0.0, "dimensions_of_bonding": 3, "is_polar": false, "nearest_neighbours_Å": {"Fe–Ge": 2.32, "La–Ge": 3.14}, "neighbours": {"La": "12 Ge (4 at 3.14, 4 at 3.19 and 4 at 3.29 Å) and 4 Fe at 3.20 Å", "Fe": "6 Ge at 2.32 to 2.53 Å, 3 Fe (2 at 2.52 and 1 at 2.80 Å) and 1 La at 3.20 Å", "Ge1": "4 Fe at 2.53 Å, 4 Ge at 2.89 Å and 2 La at 3.19 Å", "Ge2": "4 Fe (1 at 2.32, 2 at 2.41 and 1 at 2.52 Å), 2 Ge at 2.89 Å and 2 La at 3.14 and 3.29 Å"}, "lowest_mixture_of_other_formulas": [{"formula": "Fe3Ge", "space_group": "Pm-3m", "share_of_atoms": 0.485, "formation_energy_eV_per_atom": -0.075, "structure_is_from": "the Materials Project"}, {"formula": "La6Ge11", "space_group": "P2_1/c", "share_of_atoms": 0.258, "formation_energy_eV_per_atom": -0.808, "structure_is_from": "the Materials Project"}, {"formula": "Ge", "share_of_atoms": 0.258}], "energy_above_that_mixture_meV_per_atom": 120}, "notes_on_the_results": {"notes": ["The states at the Fermi level are averaged over about 0.1 eV. Its bands overlap so little that this average may be what gives it most of them, so they and the Sommerfeld coefficient are only rough.", "In its magnetic order, a distortion shifts atoms by up to 0.03 Å, which is averaged out in the structure that is given.", "It has no gap, as the valence and conduction bands overlap, by at least 0.03 eV."]}, "run_times": {"relaxation_and_ground_state": ["The learned potential PET-OMat, first guess at the structure, which DFT may not use (11 atoms): 12 s on 4 vCPUs (AMD EPYC).", "r²SCAN single point, 8 runs (11 atoms): from 16 s (7×7×7 k-mesh, light settings) to 37 s (384 k-points, spin-polarised, light settings) on 4 vCPUs (AMD EPYC), summing to 3.9 min.", "r²SCAN single point, 17 runs (spin-polarised): from 12 s (22 atoms, 150 k-points, light settings) to 50 s (22 atoms, 256 k-points) on 16 vCPUs (AMD EPYC), summing to 7.1 min.", "r²SCAN relaxation, 5 runs (spin-polarised): from 24 s (11 atoms, 6×6×6 k-mesh, 6 steps) to 48 s (22 atoms, 108 k-points, 6 steps) on 16 vCPUs (AMD EPYC), summing to 3.0 min.", "r²SCAN single point with band energies, 2 runs (22 atoms, 256 k-points, spin-polarised): 43 s (bands at 19 k-points) and 85 s (bands at 108 k-points) on 16 vCPUs (AMD EPYC).", "Together these used 3.6 vCPU-hours."]}}